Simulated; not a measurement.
{"formula": "Mn3Co3Ga2", "space_group": "Pmmm", "property": "plasma frequency and Fermi velocity", "method": {"name": "r²SCAN", "program": "The DFT code and BoltzTraP2 26.3.1", "known_error": "In our tests on 28 metals, its plasma frequencies missed the measured ones by 13% in the median and were mostly too high, most of all in the magnets Fe and FeSn, at 1.7 and 2.6 times the measured."}, "notes": ["BoltzTraP2 interpolated the bands from 322 irreducible k-points. The sums over the Fermi surface are at 300 K, without spin–orbit coupling. The plasma frequency is Drude's, unscreened. All electrons are taken to have one mean free path λ, which isn't calculated. Correlations that make electrons heavier are left out.", "These are the figures of the magnetic order that is given, and can change much with that order.", "The remaining notes are on the crystal's structure and ground state.", "r²SCAN puts the magnetic metals Cr, Fe and Co too low in energy beside many of their compounds, so one that has been made can seem unstable, most of all where that element is among its competing phases.", "r²SCAN can give a metal moments that are too large, or that the real one lacks, and can choose the wrong order.", "r²SCAN's large moments on Mn made several metals' volumes over 5% too large in our tests."], "caution": "The crystal's structure or ground state is in some doubt; see the notes after the results.", "structure": {"cell": {"a": 3.832, "b": 3.508, "c": 7.598}, "sites": [["Mn", "1a", 0, 0, 0], ["Mn", "2s", 0.5, 0, 0.2618], ["Co", "1c", 0, 0, 0.5], ["Co", "1f", 0.5, 0.5, 0], ["Co", "1h", 0.5, 0.5, 0.5], ["Ga", "2r", 0, 0.5, 0.2572]], "relaxed_in": "r²SCAN", "starting_structure": "a calculated one from the Alexandria database"}, "values": {"plasma_frequency_eV": 3.95, "rms_fermi_velocity_1e5_m_per_s": 3.68, "resistivity_times_mean_free_path_1e-16_ohm_m2": 14.3, "lowest_plasma_frequency_eV": 3.79, "highest_plasma_frequency_eV": 4.2, "resistivity_times_mean_free_path_along_best_axis_1e-16_ohm_m2": 13.2, "resistivity_times_mean_free_path_along_worst_axis_1e-16_ohm_m2": 15.3, "spin_polarisation_of_current_percent": 65}, "ground_state": {"method": "r²SCAN", "program": "dft", "energy_above_hull_meV_per_atom": 41, "magnetic_order": "ferromagnetic", "kind_of_order_is_decided_in_this_method": false}, "notes_on_the_results": {"notes": ["The plasma frequency is 4.20 eV along a, 3.84 along b and 3.79 along c, with a root mean square of 3.95.", "The resistivity times λ is 13.2 × 10⁻¹⁶ Ω m² along a, 14.5 along c and 15.3 along b, with a harmonic mean of 14.3.", "The mean plasma frequency is 3.59 eV for the majority spin and 1.65 eV for the minority spin, which add in squares. In these sums the two spins have 0.21 and 0.35 states per eV and atom, with root-mean-square velocities of 5.42 and 1.96 × 10⁵ m/s. With one relaxation time, the current's spin polarisation is 65%, in favour of the majority spin.", "The remaining notes are on the crystal's structure and ground state.", "The crystal's relaxation moved far from the starting structure.", "The magnetic order is undecided, since the lowest states are too close to rank with confidence."]}, "run_times": {"this_property": ["r²SCAN single point with band energies, 3 runs (8 atoms, 900 k-points, spin-polarised): from 15 s (bands at 132 k-points) to 24 s (bands at 320 k-points) on 16 vCPUs (AMD EPYC), summing to 59 s.", "BoltzTraP2, band interpolation and Boltzmann transport, 2 runs (8 atoms, 12 bands): 14 s (322 irreducible k-points) and 15 s (132 irreducible k-points) on 4 vCPUs (AMD EPYC).", "Together these used 18 vCPU-minutes."]}}